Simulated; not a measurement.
{"material": "amorphous P₀.₈Sc₀.₂O₂.₃ on InP", "family": "amorphous insulators on silicon, germanium and other cubic channels", "design": {"channel": "InP", "host": "P", "guest": "Sc", "share": 0.2, "nitrogen": 0}, "what": "one cell of amorphous P₀.₈Sc₀.₂O₂.₃", "formula": "Sc7O78P27", "method": "Quenched from the melt with the learned potential PET-MAD, which also gave the vibrations, and relaxed with its cell in r²SCAN (our DFT code). The gap with vibrations is from one snapshot, so its difference from the gap at rest is noisy. A gap is at Γ. It passes over one filled level for every 20 anions, and up to as many empty ones that are spread over fewer than ten atoms. The optical permittivity is from r²SCAN in VASP.", "check_against_measurements": {"summary": "This method failed its check, against internal photoemission from one group on 12 channels and photoemission from seven groups on silicon. Between channels, a change in the insulator's conduction edge over the channel's valence edge was 0.68 eV off (root mean square), where 0.5 was allowed and predicting no change gives 0.70. A change of insulator was 0.69 eV off for electrons, against 0.64, and 0.87 for holes, against 0.92. Without silica, both were about twice as far off as predicting no change. Against internal photoemission, the conduction edges of insulators other than silica lay 0.5 eV too low on silicon, on average, and 0.5 eV too high on germanium. Barriers for holes were 0.7 eV too high on average, and Al₂O₃'s and HfO₂'s on silicon 0.9 to 2.3 eV too high. Nine of the alloy channels weren't compared, SiGe among them. The channel's gap, which the barrier for electrons subtracts, is unchecked, as are the density, the permittivity and the bonds.", "properties": {}}, "caveats": ["By our own rule, a cell is partly crystallised if its cations' strongest Bragg peak is over half a perfect crystal's. Glassy ones have 0.15 to 0.4 of it, and some lie between.", "The hybrid's gaps of these glasses can miss those of real films by about 2 eV either way. Silica's is 9.9 eV against a measured 8.9 (Afanas'ev and Stesmans, 2000)."], "quench_ps": 15.3, "partly_crystallised": false, "density_g_cm3": 2.446, "optical_permittivity_zz": 2.392, "gap_ev": {"r2scan": 5.026, "hse06": 6.538, "dielectric_dependent_pbe0": 9.304, "dielectric_dependent_pbe0_with_vibrations": 8.554}, "cations": {"P": {"anions_around": 4.0, "median_bond_angstrom": 1.557}, "Sc": {"anions_around": 5.714, "median_bond_angstrom": 2.085}}, "largest_force_left_ev_angstrom": 0.048, "structure_from_learned_potential": {"lattice_angstrom": [[11.821, 0.0, 0.0], [0.0, 11.821, 0.0], [0.0, 0.0, 11.821]], "sites_fractional": [["O", 0.8803, 0.2959, 0.9132], ["O", 0.4525, 0.6481, 0.3864], ["O", 0.677, 0.3521, 0.9711], ["P", 0.9475, 0.8591, 0.6163], ["O", 0.3202, 0.4683, 0.1799], ["O", 0.3, 0.0486, 0.7268], ["P", 0.2885, 0.5907, 0.1548], ["O", 0.4678, 0.4908, 0.5362], ["O", 0.4551, 0.9451, 0.2878], ["O", 0.3778, 0.6724, 0.1288], ["O", 0.3423, 0.488, 0.9389], ["O", 0.0007, 0.1635, 0.7482], ["O", 0.7846, 0.011, 0.8661], ["O", 0.284, 0.7602, 0.7764], ["O", 0.5068, 0.4869, 0.7971], ["Sc", 0.3647, 0.3088, 0.2182], ["P", 0.2573, 0.0233, 0.5975], ["O", 0.729, 0.9508, 0.0649], ["O", 0.2926, 0.5076, 0.4207], ["Sc", 0.4639, 0.3754, 0.6666], ["O", 0.0875, 0.9963, 0.1385], ["P", 0.7959, 0.0343, 0.9851], ["P", 0.3962, 0.5804, 0.4798], ["P", 0.1291, 0.9362, 0.2478], ["O", 0.6807, 0.5245, 0.4894], ["O", 0.2592, 0.9389, 0.2371], ["O", 0.2535, 0.3114, 0.3458], ["O", 0.4776, 0.2657, 0.5334], ["P", 0.117, 0.7013, 0.3187], ["O", 0.8387, 0.9298, 0.2543], ["O", 0.56, 0.149, 0.3811], ["O", 0.8636, 0.6324, 0.4931], ["P", 0.7295, 0.7738, 0.7182], ["O", 0.6489, 0.8288, 0.2195], ["O", 0.3046, 0.4351, 0.7047], ["O", 0.8434, 0.3969, 0.5201], ["Sc", 0.0718, 0.2732, 0.8676], ["O", 0.0322, 0.7669, 0.6219], ["P", 0.2098, 0.4035, 0.4225], ["O", 0.6625, 0.4545, 0.157], ["O", 0.6397, 0.9537, 0.423], ["P", 0.7241, 0.9275, 0.1993], ["O", 0.543, 0.5194, 0.9992], ["O", 0.6616, 0.0445, 0.2335], ["O", 0.0996, 0.3741, 0.7308], ["Sc", 0.542, 0.807, 0.371], ["P", 0.8038, 0.459, 0.1578], ["P", 0.3454, 0.9664, 0.9656], ["P", 0.1843, 0.4383, 0.6595], ["O", 0.2012, 0.3563, 0.5454], ["O", 0.4908, 0.7879, 0.7281], ["O", 0.9488, 0.1195, 0.5392], ["Sc", 0.9401, 0.5057, 0.4086], ["O", 0.2245, 0.1984, 0.853], ["P", 0.53, 0.8888, 0.6383], ["P", 0.3316, 0.149, 0.8064], ["O", 0.499, 0.3296, 0.0895], ["O", 0.6981, 0.7504, 0.8341], ["O", 0.093, 0.4405, 0.3868], ["O", 0.9525, 0.1326, 0.2277], ["O", 0.4203, 0.8715, 0.9055], ["O", 0.4449, 0.6694, 0.8921], ["O", 0.1515, 0.398, 0.9644], ["O", 0.0585, 0.188, 0.0435], ["P", 0.6608, 0.0643, 0.3681], ["P", 0.0166, 0.0943, 0.6439], ["O", 0.0843, 0.9861, 0.3534], ["O", 0.9182, 0.0332, 0.0352], ["O", 0.2265, 0.9003, 0.6008], ["O", 0.7175, 0.6627, 0.6411], ["O", 0.2245, 0.9472, 0.9649], ["O", 0.9931, 0.9667, 0.6827], ["O", 0.1641, 0.7406, 0.4279], ["P", 0.3754, 0.0033, 0.2116], ["O", 0.4869, 0.335, 0.3273], ["Sc", 0.916, 0.032, 0.3906], ["O", 0.0989, 0.8091, 0.2328], ["O", 0.6575, 0.3769, 0.6429], ["O", 0.4862, 0.8426, 0.5286], ["O", 0.3286, 0.0698, 0.5085], ["O", 0.6791, 0.7258, 0.4372], ["O", 0.9027, 0.8952, 0.503], ["O", 0.507, 0.0015, 0.6807], ["P", 0.0035, 0.1021, 0.1167], ["O", 0.1428, 0.098, 0.6036], ["O", 0.3593, 0.129, 0.2099], ["P", 0.5398, 0.2736, 0.4252], ["O", 0.7483, 0.1595, 0.0208], ["P", 0.2, 0.5132, 0.9422], ["O", 0.1661, 0.5809, 0.8456], ["O", 0.3905, 0.0796, 0.9106], ["O", 0.4064, 0.9658, 0.0849], ["O", 0.8464, 0.5347, 0.0712], ["O", 0.6628, 0.3247, 0.4371], ["P", 0.5894, 0.4094, 0.0576], ["P", 0.3995, 0.7732, 0.8185], ["Sc", 0.1975, 0.7263, 0.6117], ["P", 0.7917, 0.2836, 0.9988], ["O", 0.7698, 0.1212, 0.3991], ["P", 0.7175, 0.4015, 0.5351], ["O", 0.0072, 0.6396, 0.3158], ["O", 0.2094, 0.6316, 0.2547], ["O", 0.3429, 0.6564, 0.567], ["O", 0.4178, 0.2306, 0.7643], ["O", 0.6633, 0.8643, 0.6472], ["O", 0.8344, 0.4615, 0.2802], ["P", 0.7383, 0.6427, 0.5096], ["O", 0.8528, 0.8178, 0.7018], ["O", 0.1424, 0.5502, 0.6138], ["P", 0.4545, 0.5383, 0.8976], ["O", 0.8217, 0.3253, 0.121], ["O", 0.1953, 0.5842, 0.0559]]}, "structure_after_r2scan": {"lattice_angstrom": [[12.069, -0.227, -0.128], [-0.227, 11.619, 0.217], [-0.128, 0.217, 11.624]], "sites_fractional": [["O", 0.8772, 0.312, 0.9056], ["O", 0.4462, 0.6532, 0.3835], ["O", 0.6787, 0.3549, 0.9732], ["P", 0.9521, 0.8482, 0.6121], ["O", 0.3302, 0.4826, 0.1757], ["O", 0.3125, 0.0478, 0.7214], ["P", 0.2831, 0.601, 0.1529], ["O", 0.462, 0.4868, 0.53], ["O", 0.446, 0.949, 0.3042], ["O", 0.3559, 0.7042, 0.15], ["O", 0.3502, 0.4758, 0.9362], ["O", 0.9978, 0.155, 0.7458], ["O", 0.7792, 0.0247, 0.8607], ["O", 0.2996, 0.7699, 0.7674], ["O", 0.5071, 0.4978, 0.7911], ["Sc", 0.3661, 0.3166, 0.2186], ["P", 0.256, 0.0288, 0.5934], ["O", 0.7156, 0.9568, 0.0598], ["O", 0.2868, 0.5089, 0.4136], ["Sc", 0.4639, 0.3745, 0.6674], ["O", 0.0874, 0.9999, 0.1352], ["P", 0.7917, 0.0397, 0.9827], ["P", 0.3907, 0.5793, 0.477], ["P", 0.1243, 0.934, 0.2481], ["O", 0.6776, 0.5224, 0.4876], ["O", 0.251, 0.9512, 0.2534], ["O", 0.2441, 0.3148, 0.3335], ["O", 0.4809, 0.256, 0.542], ["P", 0.1186, 0.6951, 0.313], ["O", 0.8212, 0.9306, 0.2533], ["O", 0.5617, 0.1487, 0.382], ["O", 0.8583, 0.6334, 0.4967], ["P", 0.7392, 0.7641, 0.7229], ["O", 0.6281, 0.8335, 0.2158], ["O", 0.3042, 0.4305, 0.6978], ["O", 0.8366, 0.3975, 0.5369], ["Sc", 0.0714, 0.268, 0.8623], ["O", 0.0379, 0.7604, 0.6101], ["P", 0.2025, 0.4012, 0.4142], ["O", 0.6684, 0.4498, 0.1627], ["O", 0.6428, 0.9549, 0.4252], ["P", 0.7085, 0.9318, 0.1965], ["O", 0.5483, 0.5181, 0.9994], ["O", 0.6531, 0.0505, 0.2296], ["O", 0.1006, 0.3692, 0.7234], ["Sc", 0.5383, 0.8086, 0.3751], ["P", 0.8069, 0.4676, 0.1657], ["P", 0.3387, 0.9587, 0.9756], ["P", 0.1867, 0.4332, 0.6505], ["O", 0.2005, 0.3485, 0.5395], ["O", 0.5093, 0.8008, 0.7511], ["O", 0.9583, 0.1152, 0.5313], ["Sc", 0.941, 0.5045, 0.4242], ["O", 0.2184, 0.1886, 0.8443], ["P", 0.5487, 0.8922, 0.6454], ["P", 0.328, 0.1471, 0.8086], ["O", 0.5036, 0.3248, 0.0939], ["O", 0.7145, 0.7332, 0.8414], ["O", 0.0857, 0.4352, 0.3842], ["O", 0.9529, 0.1294, 0.2235], ["O", 0.4192, 0.8711, 0.921], ["O", 0.4418, 0.6686, 0.9019], ["O", 0.1571, 0.3958, 0.9588], ["O", 0.0472, 0.1873, 0.0319], ["P", 0.6615, 0.0687, 0.3662], ["P", 0.0205, 0.0887, 0.6419], ["O", 0.0695, 0.9708, 0.352], ["O", 0.9105, 0.0224, 0.0374], ["O", 0.2244, 0.9029, 0.5933], ["O", 0.7113, 0.66, 0.6399], ["O", 0.2213, 0.9292, 0.9682], ["O", 0.9999, 0.9563, 0.6796], ["O", 0.1845, 0.7344, 0.4145], ["P", 0.3693, 0.0078, 0.2235], ["O", 0.4841, 0.3365, 0.3346], ["Sc", 0.9095, 0.0295, 0.3848], ["O", 0.1035, 0.8047, 0.2223], ["O", 0.6511, 0.3779, 0.6523], ["O", 0.5011, 0.8324, 0.5424], ["O", 0.3177, 0.0835, 0.4988], ["O", 0.6798, 0.7277, 0.4305], ["O", 0.8974, 0.8889, 0.5018], ["O", 0.5287, 0.0107, 0.6706], ["P", 0.9983, 0.0976, 0.1117], ["O", 0.1465, 0.1008, 0.6137], ["O", 0.3613, 0.136, 0.213], ["P", 0.5394, 0.2696, 0.4317], ["O", 0.7597, 0.1658, 0.0258], ["P", 0.2141, 0.5098, 0.9299], ["O", 0.1878, 0.5765, 0.825], ["O", 0.3803, 0.0777, 0.9189], ["O", 0.395, 0.9643, 0.0986], ["O", 0.8424, 0.5594, 0.0856], ["O", 0.6615, 0.3212, 0.4459], ["P", 0.5949, 0.4066, 0.0612], ["P", 0.4076, 0.7792, 0.8256], ["Sc", 0.2034, 0.7244, 0.6053], ["P", 0.7964, 0.2951, 0.997], ["O", 0.7712, 0.1278, 0.3916], ["P", 0.713, 0.4008, 0.5442], ["O", 0.0049, 0.6449, 0.3315], ["O", 0.18, 0.61, 0.2365], ["O", 0.3437, 0.6515, 0.568], ["O", 0.4153, 0.2358, 0.7762], ["O", 0.6792, 0.8673, 0.6599], ["O", 0.8378, 0.459, 0.2908], ["P", 0.7358, 0.6433, 0.5073], ["O", 0.8644, 0.7978, 0.7023], ["O", 0.1433, 0.5448, 0.5981], ["P", 0.4589, 0.5369, 0.897], ["O", 0.8323, 0.3394, 0.1182], ["O", 0.2117, 0.5909, 0.0355]]}, "run_times": ["r²SCAN and HSE06 on the channel's crystal in our DFT code (8 atoms): 28 s on 16 vCPUs (AMD EPYC).", "melt, quench and vibrations of the glass with PET-MAD, 6 runs (112 atoms): 2,142 to 3,061 s each on 4 vCPUs (AMD EPYC).", "r²SCAN relaxation of the glass in our DFT code, 5 runs (112 atoms): 196 to 743 s each on 16 vCPUs (AMD EPYC, Intel Xeon).", "levels of the glass in our DFT code, once with HSE06 and twice with dielectric-dependent PBE0, 5 runs (112 atoms): 290 to 446 s each on 16 vCPUs (AMD EPYC, Intel Xeon).", "r²SCAN relaxation of the glass in our DFT code, with no result: 1,686 s on 16 vCPUs (Intel Xeon).", "melt and quench of the insulator on the channel with PET-MAD, 10 runs (252 atoms): 598 to 1,652 s each on 16 vCPUs (AMD EPYC, Intel Xeon).", "r²SCAN relaxation of the stack in our DFT code, 10 runs (252 atoms): 284 to 575 s each on 16 vCPUs (AMD EPYC, Intel Xeon)."]}